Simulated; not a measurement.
{"formula": "LuAu2", "space_group": "I4/mmm", "property": "relaxed structure and ground state", "method": {"name": "rev-vdW-DF2", "program": "VASP 6.6.1", "in_general": "The crystal is relaxed with density functional theory in VASP, a plane-wave PAW code, using rev-vdW-DF2, a nonlocal van der Waals functional, with spin. DFT starts from a learned potential's guess (PET-MAD or PET-OMat) where that lies near the starting structure, and from the starting structure too where the guess goes far. A few collinear magnetic orders are tried wherever a moment survives, and the relaxation keeps the starting symmetry unless such an order lowers it. All this is at 0 K, for perfectly ordered crystals, without zero-point energy, spin–orbit coupling or a Hubbard U. VASP gives the energies, forces and stresses, and our own optimiser moves the atoms and the cell, with the stress corrected for the finite cutoff."}, "values": {"volume_Å3_per_atom": 19.81, "density_g_per_cm3": 15.9, "formation_energy_eV_per_atom": -0.884, "band_gap_eV": 0.0, "magnetic_order": "none"}, "structure": {"cell": {"a": 3.651, "c": 8.917}, "sites": [["Lu", "2a", 0, 0, 0], ["Au", "4e", 0, 0, 0.3355]], "relaxed_in": "rev-vdW-DF2", "starting_structure": "a calculated one from the Materials Project", "before_relaxation": {"space_group": "I4/mmm", "cell": {"a": 3.645, "c": 8.897}, "sites": [["Lu", "2a", 0, 0, 0], ["Au", "4e", 0, 0, 0.3361]]}}, "notes_on_the_results": {"notes": ["Relaxed LuAu₂: space group I4/mmm, 3 atoms in the primitive cell, 19.81 Å³ per atom, 15.90 g/cm³", "Neighbours: Lu has 10 Au (8 at 2.97 and 2 at 2.99 Å). Au has 5 Au (1 at 2.93 and 4 at 3.00 Å) and 5 Lu (4 at 2.97 and 1 at 2.99 Å). The shortest Lu–Lu distance is 3.65 Å.", "Formation energy: −0.884 eV per atom, from hcp Lu (space group P6_3/mmc) and fcc Au (space group Fm-3m).", "Magnetism: no moments. No lower state came from starting with parallel spins.", "Band gap (rev-vdW-DF2): none, so it is a metal. The density of states at the Fermi level, averaged over about 0.1 eV, is 0.33 per eV per atom."]}, "run_times": {"this_calculation": ["VASP, rev-vdW-DF2 single point, 3 runs (3 atoms, light settings): from 25 s (400 k-points) to 37 s (400 k-points, spin-polarised) on 16 vCPUs, summing to 94 s.", "The learned potential PET-OMat, finite-difference Hessian to precondition DFT's relaxation, 2 runs (3 atoms): 8 s each on 4 vCPUs (AMD EPYC).", "VASP, rev-vdW-DF2 relaxation, 2 runs (3 atoms, 3 steps): 86 s (400 k-points) and 3.8 min (1,944 k-points) on 16 vCPUs.", "VASP, rev-vdW-DF2 single point with band energies (3 atoms, 864 k-points, bands at 172 k-points): 80 s on 16 vCPUs (AMD EPYC).", "Together these used 2.2 vCPU-hours."]}}